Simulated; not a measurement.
{"formula": "Y3Ag4ScS8", "space_group": "R-3m", "property": "band gap under pressure", "method": {"name": "r²SCAN+rVV10, from cells of slightly less and more volume with the shape and atoms relaxed, at 0 K", "program": "dft", "known_error": "In our tests of r²SCAN on nine mostly stiff crystals without moments, the gap's dE/d ln V was on average 1.0 eV from the measured one and its dE/dP 7 meV per GPa, though a soft crystal's error per GPa can be many times that."}, "notes": ["The remaining notes are on the crystal's structure and ground state.", "r²SCAN+rVV10 puts Cu's and Ag's filled d levels too high, so such a compound's gap is typically 0.6 to 1.1 eV too narrow, and can close."], "structure": {"cell": {"a": 7.877, "c": 18.436}, "sites": [["Ag", "3a", 0, 0, 0], ["Ag", "9e", 0.5, 0, 0], ["Y", "9d", 0.5, 0, 0.5], ["Sc", "3b", 0, 0, 0.5], ["S", "6c", 0, 0, 0.2475], ["S", "18h", 0.1613, 0.8387, 0.579]], "relaxed_in": "r²SCAN+rVV10", "starting_structure": "a calculated one from the Alexandria database"}, "values": {"gap_slope_with_pressure_meV_per_GPa": -29.5, "gap_slope_with_log_volume_eV": 2.18, "least_direct_gap_slope_with_log_volume_eV": null, "hydrostatic_bulk_modulus_GPa": 73.9}, "ground_state": {"method": "r²SCAN+rVV10", "program": "dft", "energy_above_hull_meV_per_atom": 38, "band_gap_eV": 1.9, "magnetic_order": "none"}, "notes_on_the_results": {"notes": ["With 2% less and more volume (steps of 0.02 in ln V), and the shape and atoms relaxed, the pressure changes by +1.55 and −1.41 GPa, which is a bulk modulus of 73.9 GPa. Each 1% of volume changes a by 0.22% and c by 0.56%.", "The r²SCAN+rVV10 gap changes by −43 meV when squeezed and by +44 meV when stretched, so dE/d ln V is 2.18 eV and dE/dP is −29.5 meV per GPa.", "The least direct gap is given no slope, since the cell folds the bands of a smaller one.", "The remaining notes are on the crystal's structure and ground state.", "The crystal's relaxation began in space group C2/m with 16 atoms in the primitive cell, and ended within 0.03 Å of the higher symmetry of space group R-3m."]}, "run_times": {"this_property": ["r²SCAN+rVV10 relaxation in a fixed cell, 5 runs (16 atoms, 5×5×5 k-mesh): from 8 s (1 step) to 17 s (3 steps) on 16 vCPUs (AMD EPYC), summing to 62 s.", "r²SCAN+rVV10 single point with band energies, 3 runs (16 atoms, 3×3×3 k-mesh, bands at 15 k-points): 13 s each on 4 vCPUs (AMD EPYC), summing to 39 s.", "Together these used 19 vCPU-minutes."]}}